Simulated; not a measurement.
{"property": "how strain changes a hop's barrier", "host": "bixbyite Y2O3", "formula": "Y2O3", "defect": "C on a site of O paired with a vacancy of O", "symbol": "C_O–v_O", "method": "Plane-wave PAW DFT, in a supercell of 160 sites with one k-point away from Γ, Gaussian smearing of 0.01 eV and no symmetry, at 0 K and without vibrations, dispersion or spin–orbit coupling. The starts are the lowest form and the highest saddle of the lowest path for long-range travel that a search with elastic bands had found in r²SCAN, without strain and with an older build. That path keeps the vacancy within 4.7 Å of the guest. r²SCAN relaxed the atoms to 0.005 eV/Å without strain, and to 0.01 at each strain of the series. The saddle, to twice those forces, came from a minimum-mode search that tested its curvature and order once but not its ends, and was mostly followed by relaxations across that mode and our own Newton steps along it. HSE06 and PBEsol each moved the atoms again, without strain. Each method has its own lattice and elastic constants, and its cutoff's middle is 570 eV in r²SCAN, 510 eV in HSE06 and 510 eV in PBEsol. Each relaxed cell was searched for lower electronic states. A strained one starts from the unstrained structure and magnetic order, so another form may come lower under strain. Dipoles come from the stress less the perfect supercell's, averaged over the defect's own symmetry.", "known_error": "This kind missed its check against measurements. The main methods missed five measured migration volumes, all small, by 93% of their mean size on average. Only one was in a host with a gap, germanium, where r²SCAN has the right sign but over twice the size. No saddle's anisotropy was checked. A migration volume can depend on the supercell's size, mostly in oxides and Ge. In r²SCAN a larger supercell changed 13 of 77 migration volumes by over 10% and 0.5 Å³, with a median of 19% among those. Ten of them were among the 32 in oxides, and two among the five in Ge.", "definitions": "Strain and stress are positive in tension. The conventional cell's a lies along x and its b in the plane of x and y, and tensors are listed as xx, yy, zz, yz, xz and xy. The elastic dipole is minus the formation energy's slope in the strain, with the atoms' chemical potentials fixed. The relaxation volume is that energy's slope in the pressure, where 1 Å³ is 6.24 meV/GPa. It's the crystal's change of volume at a fixed number of sites. An atom's listed neighbours are only its nearest, and may leave out bonds that are over about a tenth longer. So these volumes and the series leave out the new site that a vacancy's atom may take elsewhere, which its formation volume and enthalpy would include. The barrier is the saddle's energy over the lowest form's, which needn't lie beside it, and leaves out the defect's formation. The migration dipole is the saddle's less the mean over the lowest form's orientations, and a positive migration volume means that pressure raises the barrier. Under biaxial strain the crystal is a film on the named plane with a free face, and under uniaxial stress a bar along the named direction with free sides, both by linear elasticity. Slopes are for the printed orientation under each equivalent plane or direction. The series takes at each sign the one that lowers the energy most, as if the defect could turn, and does so for the form and the saddle separately, so it gives the easiest copy of this hop, which needn't be enough for long-range travel. The barrier's slopes hold only while a strain splits the lowest form's orientations by less than kT.", "notes": ["Another saddle on the path lay within 0.15 eV of this one, and could become the highest under strain.", "Another path's top lay within 0.15 eV of this saddle, and could come lower under strain.", "This charge needn't be the stable one at a given Fermi level."], "host_crystal": {"space_group": "Ia-3", "a_b_c_Å": {"r²SCAN": [10.609, 10.609, 10.609], "HSE06": [10.587, 10.587, 10.587], "PBEsol": [10.544, 10.544, 10.544]}, "volume_per_atom_Å3": {"r²SCAN": 14.93, "HSE06": 14.83, "PBEsol": 14.65}, "bulk_modulus_GPa": {"r²SCAN": 149, "HSE06": 149, "PBEsol": 149}, "elastic_constants_in_r²SCAN_GPa": {"C11": 223, "C12": 112, "C44": 75}, "band_gap_eV": {"r²SCAN": 4.67, "HSE06": 5.69, "PBEsol": 4.12}, "gap_under_pressure_meV_per_GPa": {"r²SCAN": 27.2, "HSE06": 28.9, "PBEsol": 25.6}}, "lowest_form": {"charge": 0, "net_spin_μB": 0, "structure_in_r²SCAN": {"point_group_within_0.1_Å": "2", "in_words": "One C lies between the sites, with 1 Y at 2.30 Å and 4 Y at 2.63 to 2.69 Å. A site of O, which in the perfect crystal has 4 neighbours at a mean 2.28 Å, is empty, with 4 Y at 2.23 to 2.45 Å from its middle. A second has the same distances.", "nearest_atoms_Å": ["C 0.34 0.00 0.00", "Y 1.22 -0.24 2.53", "Y 1.22 0.24 -2.53", "Y 1.20 -2.48 -0.16", "Y 1.20 2.48 0.16", "Y -1.96 0.00 0.00", "Y -1.51 2.73 -2.37", "Y -1.51 -2.73 2.37"]}, "Bader_charges_and_volumes_in_r²SCAN": "C -2.33 e and 27.6 Å³; the perfect host's O -1.47 e and 16.2 Å³; the perfect host's Y +2.21 e and 12.9 Å³", "elastic_dipole_eV": {"r²SCAN": [6.3, -3.8, -4.4, 4.7, 0.0, 0.0], "HSE06": [6.4, -3.8, -4.5, 4.7, 0.0, 0.0], "PBEsol": [5.3, -3.9, -4.5, 4.4, 0.0, 0.0]}, "relaxation_volume_Å3": {"r²SCAN": -0.7, "HSE06": -0.7, "PBEsol": -1.1}}, "saddle": {"charge": 0, "net_spin_μB": 0, "structure_in_r²SCAN": {"point_group_within_0.1_Å": "1", "in_words": "One C has 4 Y at 2.22 to 2.43 Å, and lies 0.22 Å from a site of O, which in the perfect crystal has 4 neighbours at a mean 2.28 Å. One O lies between the sites, with 2 Y at 2.14 to 2.26 Å, 1 O at 2.56 Å and 1 Y at 2.65 Å. A site of O, which in the perfect crystal has 4 neighbours at a mean 2.28 Å, is empty, with 4 Y at 2.28 to 2.54 Å from its middle. A site of O, which in the perfect crystal has 4 neighbours at a mean 2.28 Å, is empty, with 4 Y at 2.31 to 2.55 Å from its middle. The host's other largest moves are O by 0.32 Å.", "nearest_atoms_Å": ["C -2.07 1.50 0.58", "O 0.93 -0.80 -0.01", "Y -1.03 -0.12 -0.53", "Y -0.95 2.34 2.32", "Y 2.18 -2.66 -0.28", "Y 1.80 -0.29 2.45", "Y -3.84 2.55 -0.45", "Y 1.41 2.62 -0.54", "Y 1.85 -0.02 -2.71", "Y -3.46 -0.04 1.84", "Y -1.05 -2.53 -3.28", "O 3.25 -1.14 1.03"]}, "Bader_charges_and_volumes_in_r²SCAN": "C -2.17 e and 24.4 Å³; O -1.49 e and 19.1 Å³", "elastic_dipole_eV": {"r²SCAN": [13.1, 9.0, 2.3, -0.9, 2.7, -1.1], "HSE06": [13.6, 9.3, 2.7, -1.0, 2.8, -0.9], "PBEsol": [12.1, 8.2, 2.0, -0.9, 2.7, -1.2]}, "relaxation_volume_Å3": {"r²SCAN": 8.7, "HSE06": 9.2, "PBEsol": 8.0}}, "hop": {"largest_moves_between_its_ends": "O by (0.2, 2.6, 2.5) Å", "barrier_eV": {"r²SCAN": 2.58, "HSE06": 2.61, "PBEsol": 2.45}, "migration_dipole_eV": {"r²SCAN": [13.7, 9.6, 2.9, -0.9, 2.7, -1.1], "HSE06": [14.3, 9.9, 3.3, -1.0, 2.8, -0.9], "PBEsol": [13.2, 9.2, 3.0, -0.9, 2.7, -1.2]}, "migration_volume_Å3": {"r²SCAN": 9.4, "HSE06": 9.9, "PBEsol": 9.1}, "slopes_of_the_barrier": {"meV_per_%_of_biaxial_strain": {"(0 0 1)": {"r²SCAN": -204, "HSE06": -209, "PBEsol": -193}, "(0 1 0)": {"r²SCAN": -70, "HSE06": -79, "PBEsol": -67}, "(1 0 0)": {"r²SCAN": 13, "HSE06": 7, "PBEsol": 12}}, "meV_per_%_of_strain_under_uniaxial_stress": {"[1 1 0]": {"r²SCAN": -69, "HSE06": -73, "PBEsol": -62}, "[1 -1 0]": {"r²SCAN": -95, "HSE06": -95, "PBEsol": -92}, "[1 0 -1]": {"r²SCAN": 4, "HSE06": 2, "PBEsol": 5}, "[1 0 1]": {"r²SCAN": -61, "HSE06": -65, "PBEsol": -59}, "[0 1 -1]": {"r²SCAN": -6, "HSE06": -9, "PBEsol": -6}, "[0 1 1]": {"r²SCAN": 16, "HSE06": 15, "PBEsol": 16}}}, "classical_rates_with_an_assumed_prefactor_of_1e13_per_s": {"at_400_°C": {"log10_of_hops_per_s": {"r²SCAN": -6.3, "HSE06": -6.5, "PBEsol": -5.3}, "factor_at_1_GPa_of_pressure": {"r²SCAN": 0.36, "HSE06": 0.35, "PBEsol": 0.37}, "range_of_the_methods_in_decades": 1.2}}}, "agreement_of_the_methods": "Each of the defect's volumes and slopes has 3 methods. Of the 11 that aren't close to zero, they agree on every sign, and their range is a median 13% of the largest size.", "series_in_r²SCAN": {"hydrostatic_pressure": {"volume_change_%": [-1.5, 0.0, 1.5], "pressure_GPa": [2.31, 0.0, -2.16], "lowest_form": {"change_in_formation_energy_meV": [-14, 0, 5], "mean_distance_from_C_to_its_1_nearest_Y_Å": [2.29, 2.301, 2.313], "mean_distance_from_an_empty_site_of_O_to_its_neighbours_Å": [2.311, 2.327, 2.341]}, "saddle": {"change_in_formation_energy_meV": [114, 0, -129], "mean_distance_from_C_to_its_4_nearest_Y_Å": [2.288, 2.295, 2.302], "mean_distance_from_an_empty_site_of_O_to_its_neighbours_less_any_that_has_left_its_site_Å": [2.386, 2.405, 2.425]}, "barrier_eV": [2.711, 2.583, 2.449]}, "biaxial_strain_on_(0 0 1)_unless_another_is_named": {"strain_%": [-2.0, -1.0, 0.0, 1.0, 2.0], "stress_GPa": [-4.7, -2.29, 0.0, 2.16, 4.2], "volume_change_per_unit_strain": 0.99, "lowest_form": {"plane": ["(1 0 0)", "(1 0 0)", null, "(0 0 1)", "(0 0 1)"], "change_in_formation_energy_meV": [-320, -153, 0, -77, -170], "mean_distance_from_C_to_its_1_nearest_Y_Å": [2.307, 2.304, 2.301, 2.314, 2.328], "mean_distance_from_an_empty_site_of_O_to_its_neighbours_Å": [2.314, 2.32, 2.327, 2.338, 2.349]}, "saddle": {"plane": ["(1 0 0)", "(1 0 0)", null, "(0 0 1)", "(0 0 1)"], "change_in_formation_energy_meV": [-90, -32, 0, -215, -460], "mean_distance_from_C_to_its_4_nearest_Y_Å": [2.287, 2.291, 2.295, 2.3, 2.306], "mean_distance_from_an_empty_site_of_O_to_its_neighbours_less_any_that_has_left_its_site_Å": [2.384, 2.394, 2.405, 2.417, 2.428]}, "barrier_eV": [2.814, 2.703, 2.583, 2.445, 2.293]}, "uniaxial_stress_along_[1 1 0]_unless_another_is_named": {"strain_%": [-1.0, 0.0, 1.0], "stress_GPa": [-1.81, 0.0, 1.76], "volume_change_per_unit_strain": 0.4, "lowest_form": {"direction": ["[0 1 -1]", null, "[1 1 0]"], "change_in_formation_energy_meV": [-118, 0, -32], "mean_distance_from_C_to_its_1_nearest_Y_Å": [2.302, 2.301, 2.307], "mean_distance_from_an_empty_site_of_O_to_its_neighbours_Å": [2.322, 2.327, 2.331]}, "saddle": {"direction": ["[0 1 1]", null, "[1 -1 0]"], "change_in_formation_energy_meV": [-24, 0, -97], "mean_distance_from_C_to_its_4_nearest_Y_Å": [2.292, 2.295, 2.3], "mean_distance_from_an_empty_site_of_O_to_its_neighbours_less_any_that_has_left_its_site_Å": [2.404, 2.405, 2.411]}, "barrier_eV": [2.677, 2.583, 2.518]}}, "run_times": ["r²SCAN relaxation and search for lower states of the perfect supercell, in the DFT code (160 atoms): 117 s on 16 vCPUs (AMD EPYC).", "r²SCAN relaxation and search for lower states, in the DFT code (159 atoms): 247 s on 16 vCPUs (AMD EPYC).", "r²SCAN relaxations and searches for lower states under strain of the perfect supercell, in the DFT code, 7 runs (160 atoms): 215 to 550 s each on 16 vCPUs (AMD EPYC).", "r²SCAN relaxations and searches for lower states under strain, in the DFT code (159 atoms): 6,908 s on 16 vCPUs (Intel Xeon).", "r²SCAN saddle search and search for lower states, in the DFT code (159 atoms): 2,102 s on 16 vCPUs (Intel Xeon).", "r²SCAN saddle searches and searches for lower states under strain, in the DFT code (159 atoms): 2,315 s on 16 vCPUs (AMD EPYC).", "HSE06 relaxation and search for lower states of the perfect supercell, in the DFT code (160 atoms): 39 s on one H200.", "HSE06 relaxation and search for lower states, in the DFT code (159 atoms): 38 s on one H200.", "HSE06 saddle search and search for lower states, in the DFT code (159 atoms): 43 s on one H200.", "PBEsol relaxation and search for lower states of the perfect supercell, in the DFT code (160 atoms): 136 s on 8 vCPUs (AMD EPYC).", "PBEsol relaxation and search for lower states, in the DFT code (159 atoms): 261 s on 8 vCPUs (Intel Xeon).", "PBEsol saddle search and search for lower states, in the DFT code (159 atoms): 178 s on 8 vCPUs (Intel Xeon)."]}